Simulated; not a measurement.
{"formula": "Sr2IO6", "space_group": "P4/mnc", "property": "Bader charges", "method": {"name": "r²SCAN, with Bader's analysis of the density", "program": "our DFT code", "known_error": "In our tests on over 100 crystals, our DFT code's and VASP's mean charges of an element differed by 0.01 e in the median, and by about 0.3 e at most, in perchlorates, where our DFT code's match a calculation with all the electrons."}, "notes": ["Sites are numbered by element in the order of the structure's list, and are given only where an element's atoms differ by 0.05 e or more.", "A Bader charge is not an oxidation state: in a salt it's usually smaller, and in an alloy it also counts how the atoms share the space.", "Our own script averages the atoms' charges, and gives any maximum of the density on a bond between two like atoms of a non-metal or metalloid to those atoms.", "Electrons between the atoms, as in an electride, count as an atom's unless the density has a maximum there.", "The values leave out spin–orbit coupling.", "The remaining notes are on the crystal's structure and ground state.", "Without a U, r²SCAN can turn an insulating oxide or halide with moments into a metal.", "r²SCAN can give a metal moments that are too large, or that the real one lacks, and can choose the wrong order."], "caution": "The crystal's structure or ground state is in some doubt; see the notes after the results.", "values": {"mean_charges_e": {"Sr": 1.68, "I": 3.64, "O": -1.17}, "charges_of_unlike_sites_e": {"O1": -1.27, "O2": -1.11}, "mean_basin_volumes_Å3": {"Sr": 17.1, "I": 8.1, "O": 15.2}}, "structure": {"cell": {"a": 5.574, "c": 8.597}, "sites": [["Sr", "4d", 0, 0.5, 0.25], ["I", "2a", 0, 0, 0], ["O", "4e", 0, 0, 0.2184], ["O", "8h", 0.1637, 0.2918, 0]], "relaxed_in": "r²SCAN", "starting_structure": "a calculated one from the Alexandria database"}, "ground_state": {"method": "r²SCAN", "program": "our DFT code", "energy_above_hull_meV_per_atom": 139, "magnetic_order": "ferromagnetic", "kind_of_order_is_decided_in_this_method": false}, "notes_on_the_results": {"notes": ["The remaining notes are on the crystal's structure and ground state.", "The magnetic order is undecided, since the lowest states are too close to rank with confidence."]}, "run_times": {"this_property": ["Our DFT code, r²SCAN single point with Bader charges (18 atoms, 392 k-points, spin-polarised): 28 s on 16 vCPUs (AMD EPYC)."]}}